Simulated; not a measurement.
{"series": "A film of wurtzite Al₀.₆₇Sc₀.₃₃N (0001), 8 cation planes thick, at the polar bulk's lattice, between W(110) electrodes", "what_changes": "the amount of N at the top face", "about": "These values are gathered from the members' own records, and the series may have further members that aren't given here. A pair of members is compared in the methods that have both. The methods disagree on it if two put it in opposite orders, each by more than any stated margin, and it's otherwise too close to tell if one is within that margin. Signs are counted likewise. A percentage is null where the mean size is within the margin. Agreement between methods doesn't show that they're right.", "quantities": [{"quantity": "the electron barrier at the top electrode, with the polarisation pointing towards it, with HSE06's band edges, in eV", "methods_and_checks": ["Each is a shorted, periodic stack at 0 K, relaxed in r²SCAN+rVV10 in VASP from one domain, with interfaces that the learned potential PET-MAD proposed. The other methods are single points on that structure. The electrodes are strained onto the film, by amounts and in cells that can differ between members. An alloy is one ordered arrangement. A stack with an electrode of pure Fe, Co or Ni has collinear spin, and any other has no spin, even if it's magnetic. A barrier is the distance from the Fermi level to the film's band edge, extrapolated to its outermost cations along the straight line of the electrostatic potential at its middle's atoms, whose slope is the field. In a polar (001) fluorite that line is fitted with a tail from each face, which falls to 31% a plane, so its field is the one that the middle would have without the faces' distortions. The values with HSE06's edges are r²SCAN+rVV10's, moved by HSE06's shift of the edge in the film's bulk, so for one bulk their changes are r²SCAN+rVV10's own. These ideal interfaces miss our marks against measured ones, which are rough, oxidised and full of defects. Our 52 barriers with HSE06's edges are a mean of 0.6 eV (28%) off, counting three that we couldn't calculate as wholly wrong, and their changes between electrodes 0.47 eV (94%), with 71% of signs right. In GaN the Fermi level always came out too near the valence band, by up to 1.2 eV. In our own tests, HSE06 in the whole stack differed from its edges alone by a mean of 0.15 eV, and by up to 0.7 (25%). An electrode twice as thick moved two stacks' barriers by up to 0.07 eV (3%), and Quantum ESPRESSO matched VASP's PBEsol barriers to a mean of 0.01 eV (under 1%). Faces of nearly the same energy can have very different barriers, and the search can miss a lower one. Between HfO₂, Hf₀.₅Zr₀.₅O₂ and ZrO₂ on one electrode, beyond the usual shift between those films, 30% of the barriers differed by over 0.25 eV (14% of their mean), and the worst by 2.5 eV, which can reverse the change on switching. So such a difference may come from the face that was found, and not from the film or electrode."], "members": [{"member": "1/3 N removed for each outermost cation", "HSE06's edges on r²SCAN+rVV10's line-up": 1.48}, {"member": "no change", "HSE06's edges on r²SCAN+rVV10's line-up": 1.84}, {"member": "1/3 N added for each outermost cation", "HSE06's edges on r²SCAN+rVV10's line-up": 1.95}, {"member": "2/3 N added for each outermost cation", "note": "It has doubts on a distorted electrode.", "HSE06's edges on r²SCAN+rVV10's line-up": 2.36}, {"member": "1 N added for each outermost cation", "note": "It has doubts on a distorted electrode.", "HSE06's edges on r²SCAN+rVV10's line-up": 2.27}]}, {"quantity": "the electron barrier at the top electrode, with the polarisation pointing towards it, in eV", "methods_and_checks": ["Each is a shorted, periodic stack at 0 K, relaxed in r²SCAN+rVV10 in VASP from one domain, with interfaces that the learned potential PET-MAD proposed. The other methods are single points on that structure. The electrodes are strained onto the film, by amounts and in cells that can differ between members. An alloy is one ordered arrangement. A stack with an electrode of pure Fe, Co or Ni has collinear spin, and any other has no spin, even if it's magnetic. A barrier is the distance from the Fermi level to the film's band edge, extrapolated to its outermost cations along the straight line of the electrostatic potential at its middle's atoms, whose slope is the field. In a polar (001) fluorite that line is fitted with a tail from each face, which falls to 31% a plane, so its field is the one that the middle would have without the faces' distortions. These ideal interfaces miss our marks against measured ones, which are rough, oxidised and full of defects. Our 52 barriers with HSE06's edges are a mean of 0.6 eV (28%) off, counting three that we couldn't calculate as wholly wrong, and their changes between electrodes 0.47 eV (94%), with 71% of signs right. In GaN the Fermi level always came out too near the valence band, by up to 1.2 eV. In our own tests, HSE06 in the whole stack differed from its edges alone by a mean of 0.15 eV, and by up to 0.7 (25%). An electrode twice as thick moved two stacks' barriers by up to 0.07 eV (3%), and Quantum ESPRESSO matched VASP's PBEsol barriers to a mean of 0.01 eV (under 1%). Faces of nearly the same energy can have very different barriers, and the search can miss a lower one. Between HfO₂, Hf₀.₅Zr₀.₅O₂ and ZrO₂ on one electrode, beyond the usual shift between those films, 30% of the barriers differed by over 0.25 eV (14% of their mean), and the worst by 2.5 eV, which can reverse the change on switching. So such a difference may come from the face that was found, and not from the film or electrode."], "members": [{"member": "1/3 N removed for each outermost cation", "r²SCAN+rVV10": 1.14, "PBEsol": 0.89, "LDA": 0.84, "RPBE": 1.0, "TASK": 1.46}, {"member": "no change", "r²SCAN+rVV10": 1.5, "PBEsol": 1.23, "LDA": 1.18, "RPBE": 1.34, "TASK": 1.87}, {"member": "1/3 N added for each outermost cation", "r²SCAN+rVV10": 1.61, "PBEsol": 1.32, "LDA": 1.27, "RPBE": 1.43, "TASK": 1.98}, {"member": "2/3 N added for each outermost cation", "note": "It has doubts on a distorted electrode.", "r²SCAN+rVV10": 2.03, "PBEsol": 1.71, "LDA": 1.65, "RPBE": 1.81, "TASK": 2.45}, {"member": "1 N added for each outermost cation", "note": "It has doubts on a distorted electrode.", "r²SCAN+rVV10": 1.93, "PBEsol": 1.63, "LDA": 1.6, "RPBE": 1.72, "TASK": 2.38}], "agreement": {"margin": 0.05, "all methods": {"on_each_member's_sign": {"agree": 5, "disagree": 0}, "on_each_pair's_order": {"agree": 9, "disagree": 0, "too_close_to_tell": 1}}, "PBEsol against r²SCAN+rVV10": {"on_each_member's_sign": {"agree": 5, "disagree": 0}, "on_each_pair's_order": {"agree": 10, "disagree": 0}, "mean_difference": -0.286, "mean_absolute_difference_as_percent_of_the_mean_size": 17.4, "mean_absolute_difference_in_changes_between_members_as_percent_of_their_mean_size": 7.7}, "LDA against r²SCAN+rVV10": {"on_each_member's_sign": {"agree": 5, "disagree": 0}, "on_each_pair's_order": {"agree": 9, "disagree": 0, "too_close_to_tell": 1}, "mean_difference": -0.334, "mean_absolute_difference_as_percent_of_the_mean_size": 20.3, "mean_absolute_difference_in_changes_between_members_as_percent_of_their_mean_size": 8.1}, "RPBE against r²SCAN+rVV10": {"on_each_member's_sign": {"agree": 5, "disagree": 0}, "on_each_pair's_order": {"agree": 10, "disagree": 0}, "mean_difference": -0.182, "mean_absolute_difference_as_percent_of_the_mean_size": 11.1, "mean_absolute_difference_in_changes_between_members_as_percent_of_their_mean_size": 9.5}, "TASK against r²SCAN+rVV10": {"on_each_member's_sign": {"agree": 5, "disagree": 0}, "on_each_pair's_order": {"agree": 10, "disagree": 0}, "mean_difference": 0.386, "mean_absolute_difference_as_percent_of_the_mean_size": 23.5, "mean_absolute_difference_in_changes_between_members_as_percent_of_their_mean_size": 14.0}}}, {"quantity": "the electron barrier at the top electrode, with the polarisation pointing away from it, with HSE06's band edges, in eV", "methods_and_checks": ["Each is a shorted, periodic stack at 0 K, relaxed in r²SCAN+rVV10 in VASP from one domain, with interfaces that the learned potential PET-MAD proposed. The other methods are single points on that structure. The electrodes are strained onto the film, by amounts and in cells that can differ between members. An alloy is one ordered arrangement. A stack with an electrode of pure Fe, Co or Ni has collinear spin, and any other has no spin, even if it's magnetic. A barrier is the distance from the Fermi level to the film's band edge, extrapolated to its outermost cations along the straight line of the electrostatic potential at its middle's atoms, whose slope is the field. In a polar (001) fluorite that line is fitted with a tail from each face, which falls to 31% a plane, so its field is the one that the middle would have without the faces' distortions. The values with HSE06's edges are r²SCAN+rVV10's, moved by HSE06's shift of the edge in the film's bulk, so for one bulk their changes are r²SCAN+rVV10's own. These ideal interfaces miss our marks against measured ones, which are rough, oxidised and full of defects. Our 52 barriers with HSE06's edges are a mean of 0.6 eV (28%) off, counting three that we couldn't calculate as wholly wrong, and their changes between electrodes 0.47 eV (94%), with 71% of signs right. In GaN the Fermi level always came out too near the valence band, by up to 1.2 eV. In our own tests, HSE06 in the whole stack differed from its edges alone by a mean of 0.15 eV, and by up to 0.7 (25%). An electrode twice as thick moved two stacks' barriers by up to 0.07 eV (3%), and Quantum ESPRESSO matched VASP's PBEsol barriers to a mean of 0.01 eV (under 1%). Faces of nearly the same energy can have very different barriers, and the search can miss a lower one. Between HfO₂, Hf₀.₅Zr₀.₅O₂ and ZrO₂ on one electrode, beyond the usual shift between those films, 30% of the barriers differed by over 0.25 eV (14% of their mean), and the worst by 2.5 eV, which can reverse the change on switching. So such a difference may come from the face that was found, and not from the film or electrode."], "members": [{"member": "1/3 N removed for each outermost cation", "HSE06's edges on r²SCAN+rVV10's line-up": 1.3}, {"member": "no change", "HSE06's edges on r²SCAN+rVV10's line-up": 1.32}, {"member": "1/3 N added for each outermost cation", "HSE06's edges on r²SCAN+rVV10's line-up": 1.58}, {"member": "2/3 N added for each outermost cation", "note": "It has doubts on a distorted electrode.", "HSE06's edges on r²SCAN+rVV10's line-up": 2.24}, {"member": "1 N added for each outermost cation", "note": "It has doubts on a distorted electrode.", "HSE06's edges on r²SCAN+rVV10's line-up": 2.74}]}, {"quantity": "the electron barrier at the top electrode, with the polarisation pointing away from it, in eV", "methods_and_checks": ["Each is a shorted, periodic stack at 0 K, relaxed in r²SCAN+rVV10 in VASP from one domain, with interfaces that the learned potential PET-MAD proposed. The other methods are single points on that structure. The electrodes are strained onto the film, by amounts and in cells that can differ between members. An alloy is one ordered arrangement. A stack with an electrode of pure Fe, Co or Ni has collinear spin, and any other has no spin, even if it's magnetic. A barrier is the distance from the Fermi level to the film's band edge, extrapolated to its outermost cations along the straight line of the electrostatic potential at its middle's atoms, whose slope is the field. In a polar (001) fluorite that line is fitted with a tail from each face, which falls to 31% a plane, so its field is the one that the middle would have without the faces' distortions. These ideal interfaces miss our marks against measured ones, which are rough, oxidised and full of defects. Our 52 barriers with HSE06's edges are a mean of 0.6 eV (28%) off, counting three that we couldn't calculate as wholly wrong, and their changes between electrodes 0.47 eV (94%), with 71% of signs right. In GaN the Fermi level always came out too near the valence band, by up to 1.2 eV. In our own tests, HSE06 in the whole stack differed from its edges alone by a mean of 0.15 eV, and by up to 0.7 (25%). An electrode twice as thick moved two stacks' barriers by up to 0.07 eV (3%), and Quantum ESPRESSO matched VASP's PBEsol barriers to a mean of 0.01 eV (under 1%). Faces of nearly the same energy can have very different barriers, and the search can miss a lower one. Between HfO₂, Hf₀.₅Zr₀.₅O₂ and ZrO₂ on one electrode, beyond the usual shift between those films, 30% of the barriers differed by over 0.25 eV (14% of their mean), and the worst by 2.5 eV, which can reverse the change on switching. So such a difference may come from the face that was found, and not from the film or electrode."], "members": [{"member": "1/3 N removed for each outermost cation", "r²SCAN+rVV10": 0.96, "PBEsol": 0.73, "LDA": 0.7, "RPBE": 0.84, "TASK": 1.26}, {"member": "no change", "r²SCAN+rVV10": 0.98, "PBEsol": 0.76, "LDA": 0.73, "RPBE": 0.85, "TASK": 1.32}, {"member": "1/3 N added for each outermost cation", "r²SCAN+rVV10": 1.24, "PBEsol": 0.97, "LDA": 0.94, "RPBE": 1.08, "TASK": 1.64}, {"member": "2/3 N added for each outermost cation", "note": "It has doubts on a distorted electrode.", "r²SCAN+rVV10": 1.91, "PBEsol": 1.59, "LDA": 1.55, "RPBE": 1.71, "TASK": 2.37}, {"member": "1 N added for each outermost cation", "note": "It has doubts on a distorted electrode.", "r²SCAN+rVV10": 2.4, "PBEsol": 2.01, "LDA": 1.96, "RPBE": 2.15, "TASK": 2.97}], "agreement": {"margin": 0.05, "all methods": {"on_each_member's_sign": {"agree": 5, "disagree": 0}, "on_each_pair's_order": {"agree": 9, "disagree": 0, "too_close_to_tell": 1}}, "PBEsol against r²SCAN+rVV10": {"on_each_member's_sign": {"agree": 5, "disagree": 0}, "on_each_pair's_order": {"agree": 9, "disagree": 0, "too_close_to_tell": 1}, "mean_difference": -0.286, "mean_absolute_difference_as_percent_of_the_mean_size": 19.1, "mean_absolute_difference_in_changes_between_members_as_percent_of_their_mean_size": 11.3}, "LDA against r²SCAN+rVV10": {"on_each_member's_sign": {"agree": 5, "disagree": 0}, "on_each_pair's_order": {"agree": 9, "disagree": 0, "too_close_to_tell": 1}, "mean_difference": -0.322, "mean_absolute_difference_as_percent_of_the_mean_size": 21.5, "mean_absolute_difference_in_changes_between_members_as_percent_of_their_mean_size": 12.6}, "RPBE against r²SCAN+rVV10": {"on_each_member's_sign": {"agree": 5, "disagree": 0}, "on_each_pair's_order": {"agree": 9, "disagree": 0, "too_close_to_tell": 1}, "mean_difference": -0.172, "mean_absolute_difference_as_percent_of_the_mean_size": 11.5, "mean_absolute_difference_in_changes_between_members_as_percent_of_their_mean_size": 8.7}, "TASK against r²SCAN+rVV10": {"on_each_member's_sign": {"agree": 5, "disagree": 0}, "on_each_pair's_order": {"agree": 9, "disagree": 0, "too_close_to_tell": 1}, "mean_difference": 0.414, "mean_absolute_difference_as_percent_of_the_mean_size": 27.6, "mean_absolute_difference_in_changes_between_members_as_percent_of_their_mean_size": 17.3}}}, {"quantity": "the upward polarisation in the film's middle, as a share of the bulk's at the same strain, after relaxing from the upward state", "methods_and_checks": ["Each is a shorted, periodic stack at 0 K, relaxed in r²SCAN+rVV10 in VASP from one domain, with interfaces that the learned potential PET-MAD proposed. The other methods are single points on that structure. The electrodes are strained onto the film, by amounts and in cells that can differ between members. An alloy is one ordered arrangement. A stack with an electrode of pure Fe, Co or Ni has collinear spin, and any other has no spin, even if it's magnetic. The barriers' changes on switching also miss our mark. Eight are a mean of 0.7 eV (130%) from measured ones, which is worse than guessing no change. SrRuO₃'s screening length on BaTiO₃ is 2.1 and 3.4 times two measured ones. An electrode twice as thick moved two stacks' changes by 0.05 eV (14 and 10%). Faces of nearly the same energy can have very different barriers, and the search can miss a lower one. Between HfO₂, Hf₀.₅Zr₀.₅O₂ and ZrO₂ on one electrode, beyond the usual shift between those films, 30% of the barriers differed by over 0.25 eV (14% of their mean), and the worst by 2.5 eV, which can reverse the change on switching. So such a difference may come from the face that was found, and not from the film or electrode."], "members": [{"member": "1/3 N removed for each outermost cation", "r²SCAN+rVV10": 1.01}, {"member": "no change", "r²SCAN+rVV10": 1.03}, {"member": "1/3 N added for each outermost cation", "r²SCAN+rVV10": 1.03}, {"member": "2/3 N added for each outermost cation", "note": "It has doubts on a distorted electrode.", "r²SCAN+rVV10": 1.05}, {"member": "1 N added for each outermost cation", "note": "It has doubts on a distorted electrode.", "r²SCAN+rVV10": 1.05}]}, {"quantity": "the downward polarisation in the film's middle, as a share of the bulk's at the same strain, after relaxing from the downward state", "methods_and_checks": ["Each is a shorted, periodic stack at 0 K, relaxed in r²SCAN+rVV10 in VASP from one domain, with interfaces that the learned potential PET-MAD proposed. The other methods are single points on that structure. The electrodes are strained onto the film, by amounts and in cells that can differ between members. An alloy is one ordered arrangement. A stack with an electrode of pure Fe, Co or Ni has collinear spin, and any other has no spin, even if it's magnetic. The barriers' changes on switching also miss our mark. Eight are a mean of 0.7 eV (130%) from measured ones, which is worse than guessing no change. SrRuO₃'s screening length on BaTiO₃ is 2.1 and 3.4 times two measured ones. An electrode twice as thick moved two stacks' changes by 0.05 eV (14 and 10%). Faces of nearly the same energy can have very different barriers, and the search can miss a lower one. Between HfO₂, Hf₀.₅Zr₀.₅O₂ and ZrO₂ on one electrode, beyond the usual shift between those films, 30% of the barriers differed by over 0.25 eV (14% of their mean), and the worst by 2.5 eV, which can reverse the change on switching. So such a difference may come from the face that was found, and not from the film or electrode."], "members": [{"member": "1/3 N removed for each outermost cation", "r²SCAN+rVV10": 1.03}, {"member": "1/3 N added for each outermost cation", "r²SCAN+rVV10": 1.01}, {"member": "2/3 N added for each outermost cation", "note": "It has doubts on a distorted electrode.", "r²SCAN+rVV10": 0.98}, {"member": "1 N added for each outermost cation", "note": "It has doubts on a distorted electrode.", "r²SCAN+rVV10": 0.93}]}, {"quantity": "the top electrode's electron barrier with the polarisation pointing away from it, less that with it pointing towards it, in eV", "methods_and_checks": ["Each is a shorted, periodic stack at 0 K, relaxed in r²SCAN+rVV10 in VASP from one domain, with interfaces that the learned potential PET-MAD proposed. The other methods are single points on that structure. The electrodes are strained onto the film, by amounts and in cells that can differ between members. An alloy is one ordered arrangement. A stack with an electrode of pure Fe, Co or Ni has collinear spin, and any other has no spin, even if it's magnetic. A barrier is the distance from the Fermi level to the film's band edge, extrapolated to its outermost cations along the straight line of the electrostatic potential at its middle's atoms, whose slope is the field. In a polar (001) fluorite that line is fitted with a tail from each face, which falls to 31% a plane, so its field is the one that the middle would have without the faces' distortions. A cubic electrode on a perovskite starts from one registry in both polarities, and otherwise each polarity has its own lowest interfaces. A change in their bonding can outweigh the imperfect screening, and reverse the sign. The barriers' changes on switching also miss our mark. Eight are a mean of 0.7 eV (130%) from measured ones, which is worse than guessing no change. SrRuO₃'s screening length on BaTiO₃ is 2.1 and 3.4 times two measured ones. An electrode twice as thick moved two stacks' changes by 0.05 eV (14 and 10%). Faces of nearly the same energy can have very different barriers, and the search can miss a lower one. Between HfO₂, Hf₀.₅Zr₀.₅O₂ and ZrO₂ on one electrode, beyond the usual shift between those films, 30% of the barriers differed by over 0.25 eV (14% of their mean), and the worst by 2.5 eV, which can reverse the change on switching. So such a difference may come from the face that was found, and not from the film or electrode."], "members": [{"member": "1/3 N removed for each outermost cation", "r²SCAN+rVV10": -0.17, "PBEsol": -0.15, "LDA": -0.14, "RPBE": -0.16, "TASK": -0.2}, {"member": "no change", "r²SCAN+rVV10": -0.51, "PBEsol": -0.47, "LDA": -0.45, "RPBE": -0.49, "TASK": -0.55}, {"member": "1/3 N added for each outermost cation", "r²SCAN+rVV10": -0.37, "PBEsol": -0.35, "LDA": -0.33, "RPBE": -0.36, "TASK": -0.34}, {"member": "2/3 N added for each outermost cation", "note": "It has doubts on a distorted electrode."}, {"member": "1 N added for each outermost cation", "note": "It has doubts on a distorted electrode.", "r²SCAN+rVV10": 0.47, "PBEsol": 0.37, "LDA": 0.36, "RPBE": 0.42, "TASK": 0.58}]}, {"quantity": "the top electrode's effective screening length, in Å", "methods_and_checks": ["Each is a shorted, periodic stack at 0 K, relaxed in r²SCAN+rVV10 in VASP from one domain, with interfaces that the learned potential PET-MAD proposed. The other methods are single points on that structure. The electrodes are strained onto the film, by amounts and in cells that can differ between members. An alloy is one ordered arrangement. A stack with an electrode of pure Fe, Co or Ni has collinear spin, and any other has no spin, even if it's magnetic. A barrier is the distance from the Fermi level to the film's band edge, extrapolated to its outermost cations along the straight line of the electrostatic potential at its middle's atoms, whose slope is the field. In a polar (001) fluorite that line is fitted with a tail from each face, which falls to 31% a plane, so its field is the one that the middle would have without the faces' distortions. The effective screening length is ε₀ times the barrier's change on switching, over the displacement field's. A cubic electrode on a perovskite starts from one registry in both polarities, and otherwise each polarity has its own lowest interfaces. A change in their bonding can outweigh the imperfect screening, and reverse the sign. The barriers' changes on switching also miss our mark. Eight are a mean of 0.7 eV (130%) from measured ones, which is worse than guessing no change. SrRuO₃'s screening length on BaTiO₃ is 2.1 and 3.4 times two measured ones. An electrode twice as thick moved two stacks' changes by 0.05 eV (14 and 10%). Faces of nearly the same energy can have very different barriers, and the search can miss a lower one. Between HfO₂, Hf₀.₅Zr₀.₅O₂ and ZrO₂ on one electrode, beyond the usual shift between those films, 30% of the barriers differed by over 0.25 eV (14% of their mean), and the worst by 2.5 eV, which can reverse the change on switching. So such a difference may come from the face that was found, and not from the film or electrode."], "members": [{"member": "1/3 N removed for each outermost cation", "r²SCAN+rVV10": -0.007}, {"member": "no change", "r²SCAN+rVV10": -0.021}, {"member": "1/3 N added for each outermost cation", "r²SCAN+rVV10": -0.015}, {"member": "2/3 N added for each outermost cation", "note": "It has doubts on a distorted electrode."}, {"member": "1 N added for each outermost cation", "note": "It has doubts on a distorted electrode.", "r²SCAN+rVV10": 0.02}]}, {"quantity": "the built-in voltage, as the top's electron barrier less the bottom's at no displacement field, in V", "methods_and_checks": ["Each is a shorted, periodic stack at 0 K, relaxed in r²SCAN+rVV10 in VASP from one domain, with interfaces that the learned potential PET-MAD proposed. The other methods are single points on that structure. The electrodes are strained onto the film, by amounts and in cells that can differ between members. An alloy is one ordered arrangement. A stack with an electrode of pure Fe, Co or Ni has collinear spin, and any other has no spin, even if it's magnetic. A barrier is the distance from the Fermi level to the film's band edge, extrapolated to its outermost cations along the straight line of the electrostatic potential at its middle's atoms, whose slope is the field. In a polar (001) fluorite that line is fitted with a tail from each face, which falls to 31% a plane, so its field is the one that the middle would have without the faces' distortions. The four built-in voltages that we checked against measurements were a mean of 1.3 V (about 190%) off, and two had the wrong sign. Faces of nearly the same energy can have very different barriers, and the search can miss a lower one. Between HfO₂, Hf₀.₅Zr₀.₅O₂ and ZrO₂ on one electrode, beyond the usual shift between those films, 30% of the barriers differed by over 0.25 eV (14% of their mean), and the worst by 2.5 eV, which can reverse the change on switching. So such a difference may come from the face that was found, and not from the film or electrode."], "members": [{"member": "1/3 N removed for each outermost cation", "r²SCAN+rVV10": -0.18, "PBEsol": -0.17, "LDA": -0.17, "RPBE": -0.16, "TASK": -0.22}, {"member": "1/3 N added for each outermost cation", "r²SCAN+rVV10": 0.19, "PBEsol": 0.17, "LDA": 0.17, "RPBE": 0.17, "TASK": 0.22}, {"member": "2/3 N added for each outermost cation", "note": "It has doubts on a distorted electrode.", "r²SCAN+rVV10": 0.77, "PBEsol": 0.7, "LDA": 0.7, "RPBE": 0.71, "TASK": 0.86}, {"member": "1 N added for each outermost cation", "note": "It has doubts on a distorted electrode.", "r²SCAN+rVV10": 1.0, "PBEsol": 0.91, "LDA": 0.91, "RPBE": 0.92, "TASK": 1.14}], "agreement": {"margin": 0.05, "all methods": {"on_each_member's_sign": {"agree": 4, "disagree": 0}, "on_each_pair's_order": {"agree": 6, "disagree": 0}}, "PBEsol against r²SCAN+rVV10": {"on_each_member's_sign": {"agree": 4, "disagree": 0}, "on_each_pair's_order": {"agree": 6, "disagree": 0}, "mean_difference": -0.0425, "mean_absolute_difference_as_percent_of_the_mean_size": 8.9, "mean_absolute_difference_in_changes_between_members_as_percent_of_their_mean_size": 8.5}, "LDA against r²SCAN+rVV10": {"on_each_member's_sign": {"agree": 4, "disagree": 0}, "on_each_pair's_order": {"agree": 6, "disagree": 0}, "mean_difference": -0.0425, "mean_absolute_difference_as_percent_of_the_mean_size": 8.9, "mean_absolute_difference_in_changes_between_members_as_percent_of_their_mean_size": 8.5}, "RPBE against r²SCAN+rVV10": {"on_each_member's_sign": {"agree": 4, "disagree": 0}, "on_each_pair's_order": {"agree": 6, "disagree": 0}, "mean_difference": -0.035, "mean_absolute_difference_as_percent_of_the_mean_size": 8.4, "mean_absolute_difference_in_changes_between_members_as_percent_of_their_mean_size": 8.3}, "TASK against r²SCAN+rVV10": {"on_each_member's_sign": {"agree": 4, "disagree": 0}, "on_each_pair's_order": {"agree": 6, "disagree": 0}, "mean_difference": 0.055, "mean_absolute_difference_as_percent_of_the_mean_size": 14.0, "mean_absolute_difference_in_changes_between_members_as_percent_of_their_mean_size": 14.6}}}, {"quantity": "the energy polarised upwards less downwards, in J/m²", "methods_and_checks": ["Each is a shorted, periodic stack at 0 K, relaxed in r²SCAN+rVV10 in VASP from one domain, with interfaces that the learned potential PET-MAD proposed. The other methods are single points on that structure. The electrodes are strained onto the film, by amounts and in cells that can differ between members. An alloy is one ordered arrangement. A stack with an electrode of pure Fe, Co or Ni has collinear spin, and any other has no spin, even if it's magnetic. These energies have no measured values to be checked against. Faces of nearly the same energy can have very different barriers, and the search can miss a lower one. Between HfO₂, Hf₀.₅Zr₀.₅O₂ and ZrO₂ on one electrode, beyond the usual shift between those films, 30% of the barriers differed by over 0.25 eV (14% of their mean), and the worst by 2.5 eV, which can reverse the change on switching. So such a difference may come from the face that was found, and not from the film or electrode."], "members": [{"member": "1/3 N removed for each outermost cation", "r²SCAN+rVV10": 0.57, "PBEsol": 0.49, "LDA": 0.5, "RPBE": 0.5}, {"member": "1/3 N added for each outermost cation", "r²SCAN+rVV10": -0.79, "PBEsol": -0.72, "LDA": -0.69, "RPBE": -0.84}, {"member": "2/3 N added for each outermost cation", "note": "It has doubts on a distorted electrode.", "r²SCAN+rVV10": -1.6, "PBEsol": -1.65, "LDA": -1.64, "RPBE": -1.44}, {"member": "1 N added for each outermost cation", "note": "It has doubts on a distorted electrode.", "r²SCAN+rVV10": -2.38, "PBEsol": -2.43, "LDA": -2.48, "RPBE": -2.06}], "agreement": {"margin": 0.03, "all methods": {"on_each_member's_sign": {"agree": 4, "disagree": 0}, "on_each_pair's_order": {"agree": 6, "disagree": 0}}, "PBEsol against r²SCAN+rVV10": {"on_each_member's_sign": {"agree": 4, "disagree": 0}, "on_each_pair's_order": {"agree": 6, "disagree": 0}, "mean_difference": -0.0275, "mean_absolute_difference_as_percent_of_the_mean_size": 4.7, "mean_absolute_difference_in_changes_between_members_as_percent_of_their_mean_size": 4.7}, "LDA against r²SCAN+rVV10": {"on_each_member's_sign": {"agree": 4, "disagree": 0}, "on_each_pair's_order": {"agree": 6, "disagree": 0}, "mean_difference": -0.0275, "mean_absolute_difference_as_percent_of_the_mean_size": 5.8, "mean_absolute_difference_in_changes_between_members_as_percent_of_their_mean_size": 6.5}, "RPBE against r²SCAN+rVV10": {"on_each_member's_sign": {"agree": 4, "disagree": 0}, "on_each_pair's_order": {"agree": 6, "disagree": 0}, "mean_difference": 0.09, "mean_absolute_difference_as_percent_of_the_mean_size": 11.2, "mean_absolute_difference_in_changes_between_members_as_percent_of_their_mean_size": 14.3}}}, {"quantity": "the energy of the change, with the film polarised upwards, in eV for each atom or OH added, removed or replaced, against the gases' molecules", "methods_and_checks": ["Each is a shorted, periodic stack at 0 K, relaxed in r²SCAN+rVV10 in VASP from one domain, with interfaces that the learned potential PET-MAD proposed. The other methods are single points on that structure. The electrodes are strained onto the film, by amounts and in cells that can differ between members. An alloy is one ordered arrangement. A stack with an electrode of pure Fe, Co or Ni has collinear spin, and any other has no spin, even if it's magnetic. These energies have no measured values to be checked against. Faces of nearly the same energy can have very different barriers, and the search can miss a lower one. Between HfO₂, Hf₀.₅Zr₀.₅O₂ and ZrO₂ on one electrode, beyond the usual shift between those films, 30% of the barriers differed by over 0.25 eV (14% of their mean), and the worst by 2.5 eV, which can reverse the change on switching. So such a difference may come from the face that was found, and not from the film or electrode."], "members": [{"member": "1/3 N removed for each outermost cation", "r²SCAN+rVV10": 3.11, "PBEsol": 2.72, "LDA": 3.14, "RPBE": 2.21}, {"member": "1/3 N added for each outermost cation", "r²SCAN+rVV10": -2.3, "PBEsol": -2.11, "LDA": -2.49, "RPBE": -1.57}, {"member": "2/3 N added for each outermost cation", "note": "It has doubts on a distorted electrode.", "r²SCAN+rVV10": -2.2, "PBEsol": -2.06, "LDA": -2.42, "RPBE": -1.48}, {"member": "1 N added for each outermost cation", "note": "It has doubts on a distorted electrode.", "r²SCAN+rVV10": -1.95, "PBEsol": -1.85, "LDA": -2.24, "RPBE": -1.22}], "agreement": {"margin": 0.05, "all methods": {"on_each_member's_sign": {"agree": 4, "disagree": 0}, "on_each_pair's_order": {"agree": 5, "disagree": 0, "too_close_to_tell": 1}}, "PBEsol against r²SCAN+rVV10": {"on_each_member's_sign": {"agree": 4, "disagree": 0}, "on_each_pair's_order": {"agree": 5, "disagree": 0, "too_close_to_tell": 1}, "mean_difference": 0.01, "mean_absolute_difference_as_percent_of_the_mean_size": 8.6, "mean_absolute_difference_in_changes_between_members_as_percent_of_their_mean_size": 10.8}, "LDA against r²SCAN+rVV10": {"on_each_member's_sign": {"agree": 4, "disagree": 0}, "on_each_pair's_order": {"agree": 6, "disagree": 0}, "mean_difference": -0.168, "mean_absolute_difference_as_percent_of_the_mean_size": 7.6, "mean_absolute_difference_in_changes_between_members_as_percent_of_their_mean_size": 6.0}, "RPBE against r²SCAN+rVV10": {"on_each_member's_sign": {"agree": 4, "disagree": 0}, "on_each_pair's_order": {"agree": 6, "disagree": 0}, "mean_difference": 0.32, "mean_absolute_difference_as_percent_of_the_mean_size": 32.2, "mean_absolute_difference_in_changes_between_members_as_percent_of_their_mean_size": 29.7}}}, {"quantity": "the energy of the change, with the film polarised downwards, in eV for each atom or OH added, removed or replaced, against the gases' molecules", "methods_and_checks": ["Each is a shorted, periodic stack at 0 K, relaxed in r²SCAN+rVV10 in VASP from one domain, with interfaces that the learned potential PET-MAD proposed. The other methods are single points on that structure. The electrodes are strained onto the film, by amounts and in cells that can differ between members. An alloy is one ordered arrangement. A stack with an electrode of pure Fe, Co or Ni has collinear spin, and any other has no spin, even if it's magnetic. These energies have no measured values to be checked against. Faces of nearly the same energy can have very different barriers, and the search can miss a lower one. Between HfO₂, Hf₀.₅Zr₀.₅O₂ and ZrO₂ on one electrode, beyond the usual shift between those films, 30% of the barriers differed by over 0.25 eV (14% of their mean), and the worst by 2.5 eV, which can reverse the change on switching. So such a difference may come from the face that was found, and not from the film or electrode."], "members": [{"member": "1/3 N removed for each outermost cation", "r²SCAN+rVV10": 2.14, "PBEsol": 1.88, "LDA": 2.29, "RPBE": 1.36}, {"member": "1/3 N added for each outermost cation", "r²SCAN+rVV10": -0.93, "PBEsol": -0.88, "LDA": -1.3}, {"member": "2/3 N added for each outermost cation", "note": "It has doubts on a distorted electrode.", "r²SCAN+rVV10": -0.82, "PBEsol": -0.64, "LDA": -1.01, "RPBE": -0.24}, {"member": "1 N added for each outermost cation", "note": "It has doubts on a distorted electrode.", "r²SCAN+rVV10": -0.59, "PBEsol": -0.46, "LDA": -0.81, "RPBE": -0.03}]}]}